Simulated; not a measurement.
{"material": "amorphous Si₆₈P₂₆Y₆ oxide", "family": "silicate glasses and oxynitrides", "design": {"base": "Si", "second": "P", "second_percent": 26, "third": "Y", "third_percent": 6, "fourth": null, "fourth_percent": 0, "nitrogen": 0}, "nominal_atomic_percent": {"O": 67.74, "P": 8.39, "Si": 21.94, "Y": 1.94}, "method": "One cell of this glass, which learned potentials quenched from the melt and DFT then relaxed. One cell's values scatter about the glass's. Springs kept the hot anions from pairing. So fast a quench leaves more disorder than a real glass has, and the composition may really crystallise or unmix. VASP then calculated the cells in r²SCAN+rVV10 at one k-point, without spin. A cell counts as relaxed if no force is over 0.15 eV/Å. A learned potential proposes how the ions follow a strain or a field, and directions in which it slides are pinned. That can leave one cell's modulus a fifth too high. The moduli are Voigt's averages, an upper bound. Neighbours are counted within 1.32 times the cation's usual distance to its three nearest anions, and their means are over the cations. The mean bond length averages each kind of bond's median. The formation energy is from the elements' crystals and molecules, whose runs had their own cutoff and k-meshes, with no correction. The electrons' responses are plain r²SCAN's. The spectrum is of independent electrons on a finer mesh, with the empty bands raised by HSE06's shift. Tauc's line is fitted where α is 30,000 to 200,000 per cm, and no gap is given where it ends well below the cells' lowest transitions. The index is at 633 nm, from ε∞ in a finite field, with that spectrum's dispersion.", "check_against_measurements": {"summary": "Against measurements on dense films and bulk glasses of oxides and oxynitrides, this method's mean error, and its root-mean-square error in a change, were: density 1% low and 5% (45 cases); Young's modulus 18% low and 21% (29 cases); index 1% high and 3% (34 cases); dielectric constant κ 3% low and 37% (76 cases); Tauc gap 13% low and 23% (31 cases, and 1 with no value). Over amorphous materials of all sorts, they were 1% high and 2% for 50 bond lengths, and 1% high and 13% for 53 coordination numbers. No formation energy or thermal conductivity was compared.", "properties": {"density": {"bar": "met", "least_change_taken_as_resolved": "12%"}, "Young's modulus": {"bar": "missed, with an error in a change of 21% (23% among films), against a bar of 11% and 64% for predicting no change", "least_change_taken_as_resolved": "26%"}, "refractive index": {"bar": "missed, with an error in a change of 4.1% among films, against a bar of 3.5% and 19% for predicting no change", "least_change_taken_as_resolved": "7%"}, "dielectric constant κ": {"bar": "missed, with an error in a change of 37% (45% among films), against a bar of 15% and 90% for predicting no change", "least_change_taken_as_resolved": "57%"}, "Tauc gap": {"bar": "missed, with an error in a change of 23%, against a bar of 9% and 39% for predicting no change", "least_change_taken_as_resolved": "26%"}, "mean bond length": {"bar": "missed, with an error in a change of 2.7% among films, against a bar of 2% and 22% for predicting no change", "least_change_taken_as_resolved": "4%"}, "mean coordination number": {"bar": "missed, with an error in a change of 13% (15% among films), against a bar of 10% and 69% for predicting no change", "least_change_taken_as_resolved": "17%"}}}, "atoms_in_the_cell": {"O": 65, "P": 8, "Si": 21, "Y": 2}, "density_g_per_cm3": 2.594, "youngs_modulus_gpa": 59.705, "mean_coordination": 4.226, "mean_bond_length_angstrom": 1.668, "formation_energy_ev_per_atom": -2.805, "bulk_modulus_gpa": 31.579, "shear_modulus_gpa": 25.194, "failures": [], "structure_from_the_learned_potential": {"cubic_cell_side_angstrom": 11.006, "positions_angstrom": {"O": [[10.046, 7.858, 8.892], [8.97, 9.702, 7.788], [6.991, 0.022, 0.244], [10.807, 3.491, 7.702], [5.137, 10.747, 2.174], [9.839, 9.006, 0.406], [5.461, 9.048, 0.008], [1.316, 1.79, 6.592], [4.644, 2.143, 2.684], [3.389, 4.287, 3.543], [4.853, 3.722, 7.695], [2.566, 9.394, 0.991], [9.325, 8.308, 3.235], [7.339, 1.616, 4.092], [8.746, 3.735, 4.179], [4.942, 4.58, 1.478], [7.731, 9.949, 4.279], [2.069, 1.509, 0.152], [5.315, 9.762, 8.55], [0.671, 1.498, 8.998], [3.681, 7.401, 7.417], [0.879, 3.618, 10.373], [8.13, 6.515, 8.827], [10.254, 5.424, 2.784], [3.036, 8.029, 9.875], [5.333, 7.322, 9.159], [7.609, 6.432, 4.729], [7.151, 9.018, 2.022], [2.391, 6.577, 2.995], [7.371, 8.759, 9.441], [2.775, 2.753, 9.012], [9.844, 3.082, 1.64], [7.808, 7.81, 6.827], [9.569, 0.571, 10.942], [4.989, 3.386, 10.352], [5.658, 7.848, 5.661], [7.759, 2.455, 10.958], [7.954, 0.878, 8.888], [3.391, 1.481, 4.85], [4.985, 1.322, 8.843], [4.053, 5.703, 10.401], [0.468, 10.79, 1.684], [7.272, 4.067, 8.52], [9.002, 10.619, 2.294], [9.976, 1.105, 7.198], [2.309, 5.793, 8.672], [9.057, 4.601, 10.355], [0.835, 8.125, 5.535], [3.274, 8.748, 5.165], [1.576, 10.558, 5.447], [2.845, 0.178, 2.936], [6.055, 3.988, 3.801], [3.405, 0.139, 7.152], [6.244, 5.765, 6.778], [1.399, 5.288, 4.827], [0.85, 9.433, 9.972], [0.36, 6.859, 10.818], [3.168, 10.609, 9.7], [5.356, 0.085, 4.611], [1.459, 9.125, 3.406], [6.52, 5.337, 10.681], [6.97, 3.272, 6.09], [7.932, 4.47, 1.755], [7.471, 0.368, 6.387], [3.793, 6.128, 5.068]], "P": [[0.148, 2.049, 7.605], [1.615, 2.347, 10.059], [6.922, 6.923, 5.916], [8.34, 9.38, 2.975], [5.099, 4.8, 10.978], [1.776, 9.119, 4.959], [5.849, 8.681, 9.55], [2.673, 5.569, 4.09]], "Si": [[4.186, 10.96, 8.537], [6.128, 10.049, 1.184], [4.764, 3.711, 2.889], [9.262, 4.236, 2.736], [2.401, 9.375, 10.391], [8.51, 8.143, 8.318], [7.273, 3.183, 4.506], [7.746, 5.198, 9.563], [8.687, 3.582, 0.605], [1.881, 10.214, 2.173], [6.338, 4.198, 7.218], [4.303, 0.724, 3.448], [8.587, 0.212, 7.56], [2.513, 0.823, 5.979], [6.927, 0.26, 4.867], [4.384, 2.81, 8.945], [10.785, 8.237, 10.304], [8.055, 0.947, 10.487], [3.536, 6.788, 8.99], [4.079, 7.489, 5.902], [10.05, 10.494, 1.021]], "Y": [[0.213, 6.973, 3.611], [0.358, 5.359, 9.236]]}}, "structure_relaxed_by_dft": {"cubic_cell_side_angstrom": 10.958, "positions_angstrom": {"O": [[10.046, 7.815, 8.818], [8.948, 9.671, 7.771], [6.929, 0.001, 0.214], [10.745, 3.488, 7.699], [5.092, 10.68, 2.149], [9.773, 8.993, 0.352], [5.418, 8.968, 10.937], [1.312, 1.812, 6.583], [4.63, 2.133, 2.65], [3.365, 4.279, 3.52], [4.806, 3.759, 7.682], [2.549, 9.34, 0.994], [9.288, 8.256, 3.176], [7.294, 1.58, 4.043], [8.718, 3.686, 4.211], [4.944, 4.577, 1.487], [7.687, 9.866, 4.245], [2.025, 1.455, 0.181], [5.308, 9.708, 8.484], [0.652, 1.48, 8.97], [3.624, 7.368, 7.363], [0.849, 3.575, 10.367], [8.134, 6.472, 8.789], [10.317, 5.304, 2.828], [3.031, 7.997, 9.813], [5.321, 7.266, 9.066], [7.556, 6.45, 4.651], [7.104, 8.942, 1.989], [2.361, 6.559, 2.97], [7.348, 8.697, 9.395], [2.752, 2.716, 9.017], [9.781, 2.997, 1.664], [7.82, 7.759, 6.775], [9.501, 0.614, 10.882], [4.966, 3.382, 10.323], [5.647, 7.851, 5.668], [7.662, 2.461, 10.948], [7.894, 0.909, 8.835], [3.389, 1.502, 4.833], [4.99, 1.337, 8.772], [4.055, 5.704, 10.385], [0.44, 10.746, 1.668], [7.25, 4.041, 8.48], [8.926, 10.567, 2.264], [9.93, 1.118, 7.157], [2.319, 5.712, 8.645], [9.037, 4.551, 10.33], [0.795, 8.126, 5.514], [3.238, 8.744, 5.138], [1.543, 10.545, 5.417], [2.81, 0.193, 2.93], [6.031, 3.97, 3.802], [3.376, 0.129, 7.122], [6.253, 5.737, 6.716], [1.426, 5.301, 4.85], [0.862, 9.42, 9.905], [0.376, 6.853, 10.788], [3.208, 10.578, 9.688], [5.313, 0.052, 4.588], [1.432, 9.1, 3.391], [6.515, 5.308, 10.647], [6.904, 3.202, 6.079], [7.945, 4.488, 1.792], [7.436, 0.347, 6.348], [3.824, 6.142, 4.986]], "P": [[0.141, 2.052, 7.585], [1.584, 2.309, 10.048], [6.903, 6.911, 5.867], [8.288, 9.317, 2.936], [5.091, 4.792, 10.945], [1.741, 9.11, 4.937], [5.83, 8.619, 9.478], [2.671, 5.566, 4.067]], "Si": [[4.19, 10.919, 8.49], [6.073, 9.973, 1.157], [4.743, 3.7, 2.884], [9.263, 4.168, 2.772], [2.408, 9.343, 10.343], [8.501, 8.1, 8.27], [7.234, 3.137, 4.498], [7.737, 5.163, 9.527], [8.64, 3.556, 0.638], [1.856, 10.182, 2.156], [6.305, 4.178, 7.185], [4.28, 0.719, 3.423], [8.548, 0.224, 7.524], [2.498, 0.844, 5.954], [6.886, 0.228, 4.835], [4.356, 2.811, 8.916], [10.753, 8.22, 10.238], [7.976, 0.965, 10.436], [3.523, 6.746, 8.941], [4.06, 7.488, 5.861], [9.98, 10.472, 0.992]], "Y": [[0.198, 6.95, 3.603], [0.361, 5.327, 9.23]]}}, "run_times": ["melt and quench on the learned potential PET-MAD-S 1.6 (with VASP's single points, to correct its pressure), 6 runs (96 to 100 atoms): 3,367 to 5,491 s each on 4 vCPUs (Intel Xeon).", "r²SCAN+rVV10 relaxation in VASP, 6 runs (96 to 100 atoms): 203 to 877 s each on 16 vCPUs (AMD EPYC, Intel Xeon).", "r²SCAN response to a field in VASP, 4 runs (96 to 100 atoms): 947 to 1,595 s each on 16 vCPUs (AMD EPYC, Intel Xeon).", "r²SCAN response to a field in VASP (again, by damped steps, as the Born charges had missed their sum rule), 4 runs (96 to 100 atoms): 988 to 3,371 s each on 16 vCPUs (AMD EPYC, Intel Xeon).", "r²SCAN+rVV10 force constants in VASP, 4 runs (96 to 100 atoms): 430 to 1,077 s each on 16 vCPUs (AMD EPYC, Intel Xeon).", "r²SCAN+rVV10 elastic constants in VASP, 6 runs (96 to 100 atoms): 886 to 1,231 s each on 16 vCPUs (AMD EPYC, Intel Xeon).", "HSE06 levels in VASP, 4 runs (96 to 100 atoms): 172 to 301 s each on 16 vCPUs (AMD EPYC).", "r²SCAN optical spectrum in VASP, 4 runs (96 to 100 atoms): 576 to 932 s each on 16 vCPUs (AMD EPYC)."]}